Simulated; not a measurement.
{"formula": "YFe2CmO6", "space_group": "Pmc2_1", "property": "effective masses", "method": {"name": "r²SCAN+U without spin–orbit coupling or phonons, as the bare bands' conductivity masses, averaged over each edge's carriers at 300 K", "program": "The DFT code and BoltzTraP2 26.3.1"}, "notes": ["A carrier's mass is the harmonic mean over directions.", "The distance to the next band is the least at one k-point, among the states within 0.1 eV of the edge.", "The masses are averaged over magnetic domains.", "The moments are held in their order, which a real crystal may have lost at 300 K. Another order, even of nearly the same energy, can halve or double a heavy mass.", "These masses can depend strongly on the U, and with the same U two codes differed by a quarter in one of our tests. Real carriers in such a crystal may hop as small polarons, which are left out.", "In reality an actinide's 5f bands are much changed by spin–orbit coupling and by correlation, which are left out, so the figures for any edge that is made of them are only a rough guide.", "Coordinates of k are in the reciprocal axes of the conventional cell.", "The remaining notes are on the crystal's structure and ground state.", "Nearly all the compounds of Cm from which the hull is built are copies of like elements' compounds, so a missing competing phase is likelier than usual.", "In our tests on oxides, the gap in r²SCAN with a U missed measured ones by 0.5 eV on average, and was about as often too wide as too narrow.", "With spin–orbit coupling a gap in r²SCAN+U is usually too narrow, so it needn't be nearer the real one than the gap without.", "r²SCAN+U can choose the wrong magnetic order, or give one to a crystal that really has none."], "caution": "Some of these results are doubtful; see the notes after them.", "values": {"electron_mass_mₑ": 5.9, "electron_masses_by_direction_mₑ": {"along c": 3.0, "along b": 9.6, "along a": 13}, "electron_density_of_states_mass_mₑ": 4.8, "effective_density_of_conduction_states_at_300_K_per_cm3": 2.7e+20, "conduction_bottom_at": "zone-boundary point k = (0.5, 0.5, 0)", "distance_to_the_next_conduction_band_of_its_spin_eV": 0.02, "hole_mass_mₑ": 5.4, "hole_masses_by_direction_mₑ": {"along a": 3.1, "along b": 6.1, "along c": 13}, "hole_density_of_states_mass_mₑ": 6.3, "effective_density_of_valence_states_at_300_K_per_cm3": 4e+20, "valence_top_at": "zone-boundary point k = (0.5, 0, 0.5)", "distance_to_the_next_valence_band_of_its_spin_eV": 0.01}, "structure": {"cell": {"a": 7.704, "b": 5.347, "c": 5.618}, "sites": [["Y", "2a", 0, 0.233, 0], ["Fe", "4c", 0.2456, 0.2511, 0.4342], ["Cm", "2b", 0.5, 0.2665, 0.8726], ["O", "2a", 0, 0.3624, 0.3919], ["O", "2b", 0.5, 0.1553, 0.4603], ["O", "4c", 0.1898, 0.0524, 0.7338], ["O", "4c", 0.2976, 0.4457, 0.131]], "relaxed_in": "r²SCAN+U (U = 2.5 eV on Fe)", "starting_structure": "a guess, made by putting other elements into another crystal's structure, with its cell estimated from like compounds, by learned potentials and a fit to DFT's volumes"}, "ground_state": {"method": "r²SCAN+U", "program": "dft", "energy_above_hull_meV_per_atom": 3, "magnetic_order": "antiferromagnetic"}, "notes_on_the_results": {"notes": ["HSE06 puts the valence top at zone-boundary point k = (0.5, 0.5, 0), so the holes' masses may differ from these."], "on_the_method": {"known_error": "We have no test on magnets or on bands as narrow as its electrons' and holes', whose masses depend strongly on the functional and the U, and whose real carriers often hop as small polarons."}}, "run_times": {"this_property": ["r²SCAN+U single point with band energies, 5 runs (20 atoms, 160 k-points, spin-polarised): from 1.7 min (bands at 263 k-points) to 9.8 min (bands at 320 k-points) on 16 vCPUs, summing to 29 min.", "BoltzTraP2, band interpolation and Boltzmann transport (20 atoms, 26 bands, 643 irreducible k-points): 14 s on 4 vCPUs (Intel Xeon).", "Together these used 7.7 vCPU-hours."]}}